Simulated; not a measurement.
{"material": "A stack of α-In₂Se₃-type In₂S₃ (fourfold side up), α-In₂Se₃-type In₂S₃ (fourfold side down) and α-In₂Se₃-type In₂S₃ (fourfold side up), from the bottom, stacked as AcBbA BcCaB CbAaC", "series": ["3 layers of α-In₂Se₃-type In₂S₃: the stacking changes"], "method": "Plane-wave PAW DFT in VASP, with static nuclei and a dipole correction, for a free-standing stack. It's relaxed in r²SCAN+rVV10 at 380 eV and 12×12 k-points, and again in each of rev-vdW-DF2, optB86b-vdW and LDA, on that method's own lattice. The lattice is the lone layer's. HSE06-D3(BJ) gives single points on the r²SCAN+rVV10 structures, at 350 eV and 6×6 k-points. Levels are generalised Kohn–Sham ones, on the mesh and the lines of symmetry, or for HSE06 on its mesh and at the main method's edges and valleys. Spin–orbit coupling is left out unless it's named, and starts with spin were tried in r²SCAN+rVV10. Each layer's type of structure is assumed, and it may never have been made in that form. The stacking is chosen, and keeps its threefold symmetry. It needn't be the lowest. The FFT grids are set by hand, so that compared runs share them, and VASP warns wherever one is under its accurate size.", "definitions": "A stacking's letters are its planes' sites from the bottom, with capitals for the anions and a space between layers. Two layers are parallel if the sites run the same way from the first plane of each to its second. The binding energy is against the layers alone on the same lattice, per area of one interface, and a spacing is between the facing planes of atoms. The potential's step is the electrostatic potential in the vacuum above less that below, and so is positive where the dipole points up. An electron's vacuum level is that much higher below than above. The polarisation is the dipole per area, which is ε₀ times the step. The moved electrons are those that cross the middle of a gap as the layers are put together.", "known_errors": ["Against measurements, r²SCAN+rVV10's mean absolute error, as a share of their mean, is 16% for the steps of BN's and four dichalcogenides' parallel stacks of 2 to 6 layers (chiefly Wang et al., arXiv:2108.07659, and Cao et al., arXiv:2407.20303; 14 values, mostly too low; 18% in changes between like cases, with 13 of 16 the right way; mark met); 0.3% for hexagonal layers' lattice constants, against their bulk crystals' (11 values, mostly too high; 2.2% in changes between like cases, with 53 of 53 the right way; mark met); 1.6% for the distances between layers' middles, against their bulk crystals' (13 values, mostly too high; 3.4% in changes between like cases, with 67 of 67 the right way; mark met). The marks are our own, and were set beforehand.", "r²SCAN+rVV10's steps are 10% off measured ones in bilayers and 20% in thicker stacks, for BN and dichalcogenides. It puts MoS₂'s above those of WS₂, MoSe₂ and WSe₂, where the one study of all four puts it lowest.", "The LDA has no long-range dispersion. Its binding energies in an early sample of bilayers differ from r²SCAN+rVV10's by 34% (144 cases, mostly below, and 50% at worst).", "Band edges and gaps weren't checked against measurements. These methods' gaps, HSE06's included, are usually under a free layer's quasiparticle gap."], "layers": [{"layer": "α-In₂Se₃-type In₂S₃ (fourfold side up)", "structure": "of α-In₂Se₃'s type", "r²SCAN+rVV10": {"own_lattice_constant_A": 3.868, "strain_percent": 0.0, "size_of_its_own_step_V": 1.64}}, {"layer": "α-In₂Se₃-type In₂S₃ (fourfold side down)", "structure": "of α-In₂Se₃'s type", "r²SCAN+rVV10": {"own_lattice_constant_A": 3.868, "strain_percent": 0.0, "size_of_its_own_step_V": 1.64}}], "each_layer_against_the_one_below": ["antiparallel", "antiparallel"], "lattice_constant_A": {"r²SCAN+rVV10": 3.868, "rev-vdW-DF2": 3.891, "optB86b-vdW": 3.882, "LDA": 3.824}, "binding_energy_meV_per_A2": {"r²SCAN+rVV10": 15.85, "LDA": 9.71}, "spacings_from_the_bottom_A": {"r²SCAN+rVV10": [3.018, 2.983], "rev-vdW-DF2": [2.958, 2.892], "optB86b-vdW": [2.958, 2.897], "LDA": [2.825, 2.763]}, "potential's_step_mV": {"r²SCAN+rVV10": 1656.8, "rev-vdW-DF2": 1458.4, "optB86b-vdW": 1469.5, "LDA": 1561.7, "HSE06-D3(BJ)": 1706.7}, "methods_agree_on_its_sign": "yes", "polarisation_pC_per_m": {"r²SCAN+rVV10": 14.67, "rev-vdW-DF2": 12.913, "optB86b-vdW": 13.011, "LDA": 13.828, "HSE06-D3(BJ)": 15.111}, "rise_of_the_mean_potential_at_the_atoms_from_each_layer_to_the_next_mV": {"r²SCAN+rVV10": [30.3, -11.3], "rev-vdW-DF2": [25.0, 4.9], "rev-vdW-DF2 with spin–orbit coupling": [24.4, 5.5], "optB86b-vdW": [25.0, 3.2], "LDA": [24.9, 13.5], "HSE06": [30.4, -18.3]}, "electrons_moved_up_across_each_gap_1e12_per_cm2": {"r²SCAN+rVV10": [-0.1, -0.33]}, "gap_eV": {"r²SCAN+rVV10": 1.292, "rev-vdW-DF2": 0.765, "rev-vdW-DF2 with spin–orbit coupling": 0.761, "optB86b-vdW": 0.819, "LDA": 0.742, "HSE06": 1.782}, "valence_and_conduction_edges_against_the_vacuum_above_eV": {"r²SCAN+rVV10": [-5.68, -4.387], "rev-vdW-DF2": [-5.638, -4.873], "rev-vdW-DF2 with spin–orbit coupling": [-5.629, -4.868], "optB86b-vdW": [-5.607, -4.788], "LDA": [-5.474, -4.732], "HSE06": [-5.995, -4.213]}, "their_places": {"r²SCAN+rVV10": ["0.39 of the way from Γ to K, with 0%, 50% and 50% on the layers from the bottom", "Γ, with 40%, 49% and 11% on the layers from the bottom"], "rev-vdW-DF2 with spin–orbit coupling": ["0.41 of the way from Γ to K, with 0%, 50% and 49% on the layers from the bottom", "Γ, with 37%, 46% and 17% on the layers from the bottom"], "HSE06": ["0.39 of the way from Γ to K, with 0%, 50% and 50% on the layers from the bottom", "Γ, with 41%, 49% and 10% on the layers from the bottom"]}, "r²SCAN+rVV10_structure": {"cell_A": [[3.3495, -1.9338, 0.0], [3.3495, 1.9338, 0.0], [0.0, 0.0, 40.0]], "fractional_positions": {"S": "0.0000 0.0000 0.1864; 0.3333 0.3333 0.2573; 0.0000 0.0000 0.3454; 0.3333 0.3333 0.4209; 0.6667 0.6667 0.5090; 0.3333 0.3333 0.5797; 0.6667 0.6667 0.6543; 0.0000 0.0000 0.7250; 0.6667 0.6667 0.8133", "In": "0.6667 0.6667 0.2165; 0.3333 0.3333 0.3168; 0.6667 0.6667 0.4494; 0.0000 0.0000 0.5497; 0.3333 0.3333 0.6843; 0.0000 0.0000 0.7846"}}, "run_times": ["r²SCAN+rVV10 relaxation in VASP, 3 runs (5 atoms): 181 to 215 s each on 8 vCPUs (AMD EPYC).", "r²SCAN+rVV10 relaxation in VASP (15 atoms): 2,089 s on 16 vCPUs (Intel Xeon).", "r²SCAN+rVV10 single point and bands in VASP (15 atoms): 295 s on 32 vCPUs (AMD EPYC).", "rev-vdW-DF2 relaxation in VASP, 3 runs (5 to 15 atoms): 152 to 1,427 s each on 8 vCPUs (AMD EPYC).", "rev-vdW-DF2 single point and bands in VASP (15 atoms): 414 s on 16 vCPUs (AMD EPYC).", "rev-vdW-DF2 single point and bands with spin–orbit coupling in VASP (15 atoms): 1,462 s on 32 vCPUs (AMD EPYC).", "optB86b-vdW relaxation in VASP, 3 runs (5 to 15 atoms): 141 to 1,195 s each on 8 vCPUs (AMD EPYC).", "optB86b-vdW single point and bands in VASP (15 atoms): 406 s on 16 vCPUs (Intel Xeon).", "LDA relaxation in VASP, 3 runs (5 to 15 atoms): 60 to 704 s each on 8 vCPUs (AMD EPYC, Intel Xeon).", "LDA single point and bands in VASP (15 atoms): 595 s on 16 vCPUs (AMD EPYC).", "r²SCAN+rVV10 single points with spin in VASP (15 atoms): 1,366 s on 16 vCPUs (Intel Xeon).", "r²SCAN+rVV10 single points of the layers, together and alone, in VASP (15 atoms): 1,075 s on 16 vCPUs (AMD EPYC).", "HSE06-D3(BJ) single point in VASP (15 atoms): 3,773 s on 32 vCPUs (AMD EPYC)."]}